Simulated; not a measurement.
{"film": "amorphous In–Ga–Zn oxide (In:Ga:Zn = 1:3:2)", "defect": "two H in an oxygen vacancy", "series": "Pairs of H in oxygen vacancies in amorphous In–Ga–Zn oxide (In:Ga:Zn = 1:3:2), from site to site", "method": "Plane-wave PAW DFT in our DFT code, at the one k-point (¼, ¼, ¼) and at the film's own fixed lattice. r²SCAN found the structures, with the middle of a smooth cutoff at 330 eV in the searches and then at 540 eV. HSE06, DD-PBE0 and HISS are single points at those structures, at 510 eV. DD-PBE0 has 1/ε∞ = 0.294 of exact exchange, by the film's calculated ε∞, and HISS is a double range-separated hybrid. An even number of electrons was relaxed without spin, and then tested for a lower magnetic state in r²SCAN, but in the hybrids only at saddles with a narrow gap. \"HSE06, relaxed\" is no single point, but has each structure converged again in HSE06. At each charge DFT relaxed starting structures about the site, and for a full shell that stayed there a learned potential proposed more. The lowest form at the site was taken, which needn't be the lowest in the cell. Where hops were searched, it then settled, step by step, into any lower minimum that it reaches with its electrons kept, either over less than 0.2 eV or, if that minimum is no hop away, by a way no higher than its lowest hop. Values are for the settled form unless they say otherwise. At charge 0 only forms with both H on metals were searched, and others may lie lower. At +2, which was searched less widely, the pair is H₂, or one H on metal with a hydroxyl near it. A formation energy has the Fermi level at the conduction edge, counts O from ½O₂ and H from ½H₂ at rest, and has Kumagai and Oba's correction for a charge's images. A level (q/q′) is the Fermi level at which those charges tie. Levels are counted from the same method's conduction edge in the perfect cell, with its atoms at rest, so a negative one is in the gap and a positive one in the band. That edge is at Γ, from a 2×2×2 mesh. Electrons that spread over more than a quarter of the atoms are the band's, and give no value. Atoms' shares and charges, lengths and harmonic wavenumbers are r²SCAN's. A free energy adds the ideal gas and three modes for each atom that comes or goes, and no other change in the film's vibrations or edges. To see whether the glass itself had relaxed, each full shell's form was undone, with any missing O put back in the best of up to 25 holes. A form one hop away wasn't, and may include such a gain. It's the end of one of the lowest few hops, and others may end lower. In, Ga and Zn count as bonded to O within 2.65, 2.35 and 2.5 Å, and to H within 2.45, 2.2 and 2.25. A bond to O is broken or made if it passes that by 0.15 Å on both sides. Coordinates are in Å from the O, the vacant site, the H or the middle of two H.", "film's_making": "The film is modelled by 8 cubic, periodic and stoichiometric cells of 168 atoms, with no surface and no hydrogen of their own. A learned potential cooled each from a melt, at 10 K/ps from 1,900 to 700 K, at no pressure. r²SCAN relaxed the cells to zero pressure, though a cube keeps a shear stress of about 1 GPa, and aged them: it put a vacancy (neutral, and +2) or a proton at each O, or a hydride beside each metal atom, relaxed, undid that and relaxed again, and kept any form that was over 0.04 eV lower with no O–O or metal–metal bond. A wider search can still find lower ones. A sputtered or ALD film isn't made so, and its structure may differ.", "known_errors": "At 34 sites r²SCAN's search was repeated with twice the effort and another seed. Of their 60 forms, 49 kept their energy within 0.05 eV. Seven came out lower, by up to 0.4 eV (about 30% of r²SCAN's gap), and four higher, by up to 0.75. Forms in five compositions were relaxed again in cells eight times as large, in r²SCAN at the lower cutoff and with no new search. Some bare vacancies then gave their electrons to the band, and fell by 0.4 to 1.5 eV (30% of r²SCAN's gap or more), so the small cell can hold forms that a film wouldn't. They were all three neutral ones whose filled level lay within 0.3 eV of the conduction edge, three of 13 from there to 0.7, and seven of nine at +1 within 0.6, but none of 13 deeper forms. With electrons kept at the defect, 39 levels moved by 0.05 eV (root mean square; 4% of that gap), and 81 formation energies by 0.06, but 20 others, in which more than five atoms move over 0.5 Å, by 0.18 (15%). At the same structures, 16 r²SCAN levels differed in VASP by 0.04 eV, and 40 formation energies by 0.07 (root mean squares; 3 and 5% of the gap). From each method's conduction edge, 29 levels lay on average 0.57 eV higher in r²SCAN than in the RPA with G₀W₀'s edge, and 0.40 higher in HSE06 (19 and 14% of G₀W₀'s gap). DD-PBE0's and HISS's differed from the RPA's by 2 and 5% of it (root mean squares), though their gaps are 17% wider.", "lab_check": "We found no measured thermodynamic level or formation energy of this defect in an amorphous film, so those and their trends with composition are unchecked. HSE06's gap of amorphous InGaZnO₄ is 21% under measured ones, and DD-PBE0's and HISS's are 8 to 9% over.", "cell": {"atoms": "In12 Ga36 Zn24 O96", "side_Å": 12.93, "film's_density_g/cm³": 5.48}, "site": "cell 7, site 104 (Ga2Zn), an O that was chosen at random, apart from its cell's others", "that_O_in_the_perfect_film": {"its_metals_(and_how_many_O_each_has)": "Ga at 1.84 Å (4 O), Ga at 1.85 Å (4 O), Zn at 1.99 Å (4 O)", "Bader_charge_e": -1.32, "electron's_potential_energy_over_the_mean_at_O_eV": -0.17}, "cell's_gap_eV": {"r²SCAN": 1.64, "HSE06": 2.83, "DD-PBE0": 3.98, "HISS": 3.75, "HSE06, relaxed": 2.88}, "calculated_static_permittivity_in_the_correction": 11.3, "charges": [{"charge": "+2", "starting_structures": "31, of which 1 went to another place or bonding", "hydrogen_is": "one H on metal and a hydroxyl", "hydrogen": [{"nearest_O_Å": 2.755, "its_metals": "Ga at 1.68 Å (3 O), Ga at 1.74 Å (3 O)", "other_H_Å": 3.376, "Bader_charge_e": -0.46}, {"nearest_O_Å": 0.975, "next_O_Å": 2.14, "between_those_O_Å": 3.1, "nearest_O's_metals": "Ga at 1.90 Å (4 O), Zn at 2.00 Å (4 O)", "other_H_Å": 3.376, "Bader_charge_e": 0.61}], "from_the_chosen_site_Å": 1.83, "film's_change": {"furthest_move": "Zn by 0.86 Å", "move_over_0.5_Å": "1 Zn", "bonds_made": "1 In–O and 1 Zn–O"}, "H's_wavenumbers_cm⁻¹": [3572, 1552, 1179, 1077, 683, 668], "formation_energy_eV": {"r²SCAN": 3.6, "HSE06": 3.99, "DD-PBE0": 4.96, "HISS": 4.92, "HSE06, relaxed": 4.06}, "of_which_the_images'_correction_in_r²SCAN_eV": 0.54, "to_add_for_a_free_energy_eV": {"for its O, against 0.2 bar of O₂": {"100 °C": -0.39}, "for its H, against 0.05 bar of H₂": {"100 °C": 0.77}, "note": "Those two gases can't be in equilibrium together. In H₂, water sets a far lower potential for O, which wasn't calculated."}}, {"charge": "+1", "starting_structures": "2, of which 1 trapped their charge elsewhere in the film and 1 gave electrons to the conduction band", "no_form": "r²SCAN found none here, and the hybrids weren't tried."}, {"charge": "0", "starting_structures": "39", "hydrogen_is": "two H on metals", "hydrogen": [{"nearest_O_Å": 2.574, "its_metals": "Ga at 1.56 Å (4 O)", "other_H_Å": 2.268, "Bader_charge_e": -0.45}, {"nearest_O_Å": 2.502, "its_metals": "Ga at 1.63 Å (3 O), Zn at 1.71 Å (3 O)", "other_H_Å": 2.268, "Bader_charge_e": -0.46}], "from_the_chosen_site_Å": 0.5, "film's_change": {"furthest_move": "O by 0.94 Å", "move_over_0.5_Å": "3 O", "bonds_broken": "1 Zn–O", "bonds_made": "1 In–O and 1 Zn–O"}, "H's_wavenumbers_cm⁻¹": [1895, 1840, 914, 770, 660, 445], "formation_energy_eV": {"r²SCAN": 4.27, "HSE06": 4.27, "DD-PBE0": 4.3, "HISS": 4.52, "HSE06, relaxed": 4.26}, "a_lower_form_one_hop_away": {"hop": "from two H on metals to H₂", "barrier_in_r²SCAN_eV": 1.04, "formation_energy_eV": {"r²SCAN": 3.87, "HSE06": 3.86, "DD-PBE0": 3.92, "HISS": 4.16, "HSE06, relaxed": 3.86}}, "to_add_for_a_free_energy_eV": {"for its O, against 0.2 bar of O₂": {"100 °C": -0.39}, "for its H, against 0.05 bar of H₂": {"100 °C": 0.63}, "note": "Those two gases can't be in equilibrium together. In H₂, water sets a far lower potential for O, which wasn't calculated."}}], "level_(+2/0)_from_the_conduction_edge_eV": {"r²SCAN": 0.34, "HSE06": 0.14, "DD-PBE0": -0.33, "HISS": -0.2, "HSE06, relaxed": 0.1}, "that_level_with_the_lower_forms_one_hop_away_eV": {"r²SCAN": 0.14, "HSE06": -0.07, "DD-PBE0": -0.52, "HISS": -0.38, "HSE06, relaxed": -0.1}, "stable_charge_at_the_conduction_edge,_before_any_hop": {"r²SCAN": "+2", "HSE06": "+2", "DD-PBE0": "0", "HISS": "0", "HSE06, relaxed": "+2"}, "those_methods_agree_on_it": false, "formation_energy_of_this_site's_vacancy_with_no_H,_before_any_settling_elsewhere,_by_charge_eV": {"+2": {"r²SCAN": 4.08, "HSE06": 4.66, "DD-PBE0": 5.7, "HISS": 5.87, "HSE06, relaxed": 4.73}, "0": {"r²SCAN": 3.79, "HSE06": 3.69, "DD-PBE0": 3.75, "HISS": 4.03, "HSE06, relaxed": 3.69}}, "energy_of_filling_it_from_H₂,_for_each_H,_with_electrons_at_the_conduction_edge_eV": {"from charge 0 to 0": {"r²SCAN": 0.24, "HSE06": 0.29, "DD-PBE0": 0.28, "HISS": 0.25, "HSE06, relaxed": 0.28}, "from charge +2 to 0": {"r²SCAN": 0.1, "HSE06": -0.19, "DD-PBE0": -0.7, "HISS": -0.67, "HSE06, relaxed": -0.24}}, "notes": ["In HSE06 and relaxed HSE06, the other charge is the stable one after that hop."], "note_on_the_runs": "A run of rough relaxations has up to four, with the time of all and the steps of the longest.", "run_times": ["rough r²SCAN relaxations of a search, in our DFT code, 23 runs (168 to 169 atoms): 70 to 546 s each on 8 vCPUs (AMD EPYC, Intel Xeon).", "relaxations with a learned potential, and not DFT, 2 runs (169 atoms): 5 s each on one shared H100.", "r²SCAN relaxation and single point, in our DFT code, 2 runs (169 atoms): 261 to 266 s each on 8 vCPUs (AMD EPYC).", "single points in HSE06, DD-PBE0, HISS, with the search for lower states, in our DFT code, 3 runs (168 to 169 atoms): 38 to 50 s each on one H200.", "HSE06 relaxation and single point, in our DFT code, 3 runs (168 to 169 atoms): 22 to 30 s each on one H200.", "r²SCAN force constants by finite differences, in our DFT code, 3 runs (168 to 169 atoms): 239 to 588 s each on 8 vCPUs (AMD EPYC).", "the molecule O₂ in each method, in our DFT code (2 atoms): 68 s on one H200.", "the molecule H₂ in each method, in our DFT code (2 atoms): 68 s on one H200.", "rough r²SCAN relaxations of a search, in our DFT code (168 atoms): 10 s on one H200.", "r²SCAN relaxation and single point, in our DFT code (168 atoms): 14 s on one H200.", "single points in r²SCAN, HSE06, DD-PBE0, HISS, with the search for lower states, in our DFT code (168 atoms): 137 s on one H200.", "single points in HSE06, with the search for lower states, in our DFT code (168 atoms): 41 s on one H200."]}